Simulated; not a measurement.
{"material": "amorphous Mo₄₆Ni₂₇W₂₇", "nominal_atomic_percent": {"Mo": 46.0, "Ni": 27.0, "W": 27.0}, "how_its_cells_were_made": "The learned potential PET-MAD-S 1.6 cooled 6 melts of about 100 atoms (starting temperature 2300 to 2700 K) at 18 to 53 K/ps, with its pressure corrected to DFT's, to 45% of their starting temperature, and then to 300 K in a few ps. VASP, in r²SCAN at one k-point, without spin, then relaxed each glass's atoms and volume at 0 K. So fast a quench leaves more disorder than a real glass has, and the composition may really crystallise or unmix.", "cell": "Number 1 of 5. One cell's values scatter about the glass's.", "atoms_in_the_cell": {"Mo": 46, "Ni": 27, "W": 27}, "structure": {"method": "A learned potential's quench, relaxed in r²SCAN by VASP.", "cubic_cell_side_angstrom": 11.339, "positions_angstrom": {"Mo": [[0.96, 1.9, 9.79], [7.38, 5.79, 5.71], [10.02, 8.04, 11.0], [4.15, 1.18, 6.09], [10.48, 4.15, 2.63], [3.47, 6.72, 1.59], [9.64, 0.55, 1.46], [8.52, 3.37, 4.59], [6.35, 2.96, 6.39], [4.47, 0.57, 11.3], [0.12, 9.77, 0.88], [6.62, 4.86, 8.12], [2.22, 11.14, 2.01], [6.18, 9.76, 3.95], [0.18, 6.46, 9.2], [8.11, 2.48, 2.2], [3.92, 9.68, 9.36], [10.57, 3.89, 9.55], [3.08, 9.0, 0.48], [8.93, 5.82, 9.33], [3.94, 7.91, 5.57], [3.45, 4.29, 2.43], [10.74, 1.82, 7.8], [8.69, 10.4, 10.76], [1.26, 2.67, 2.53], [10.53, 8.88, 4.51], [1.84, 9.88, 5.14], [5.99, 0.64, 8.59], [2.84, 2.36, 0.27], [1.36, 8.46, 2.83], [9.15, 4.22, 6.96], [1.16, 5.73, 2.73], [5.64, 6.64, 3.83], [6.73, 0.12, 1.79], [1.73, 11.14, 7.58], [5.97, 8.23, 1.74], [4.43, 10.15, 6.86], [3.54, 3.44, 5.05], [8.85, 11.32, 8.25], [2.14, 4.07, 9.15], [6.26, 1.4, 4.19], [1.72, 2.65, 6.9], [3.42, 1.26, 8.83], [8.63, 10.99, 3.94], [10.76, 0.12, 5.75], [7.35, 1.32, 10.92]], "Ni": [[6.38, 5.51, 10.48], [0.52, 1.01, 0.7], [6.75, 11.03, 6.12], [9.77, 1.43, 10.3], [4.92, 7.41, 10.79], [10.52, 2.98, 0.57], [4.16, 3.42, 7.54], [10.9, 2.95, 5.48], [1.27, 4.45, 4.88], [11.04, 10.9, 9.51], [10.35, 5.53, 0.25], [9.35, 8.71, 8.72], [5.84, 5.41, 1.57], [3.93, 10.79, 4.28], [10.31, 1.68, 3.62], [3.13, 5.95, 4.36], [2.05, 11.13, 10.67], [0.02, 10.91, 3.23], [7.58, 7.31, 7.72], [4.57, 10.39, 1.98], [0.24, 4.82, 7.12], [3.78, 8.58, 3.24], [6.42, 8.36, 5.94], [0.98, 7.19, 0.5], [4.41, 5.31, 8.86], [4.96, 5.33, 6.09], [8.67, 9.46, 6.33]], "W": [[0.98, 7.1, 5.52], [1.11, 8.96, 9.81], [3.95, 1.57, 2.96], [8.48, 1.45, 6.21], [8.18, 7.84, 4.05], [4.09, 4.81, 11.21], [1.69, 1.13, 4.66], [11.22, 9.32, 7.24], [2.66, 5.62, 6.97], [8.08, 2.72, 8.81], [7.99, 6.6, 0.85], [10.35, 7.2, 2.28], [2.71, 6.85, 9.9], [8.49, 9.25, 1.83], [5.31, 2.95, 9.76], [4.97, 7.48, 7.98], [9.8, 7.09, 6.76], [7.29, 7.9, 10.18], [5.83, 3.98, 3.84], [1.38, 4.64, 0.27], [10.2, 5.66, 4.72], [6.82, 9.58, 8.22], [6.0, 9.94, 11.03], [2.33, 8.3, 7.56], [5.53, 2.77, 1.22], [8.12, 4.0, 0.03], [8.05, 5.24, 2.94]]}}, "density": {"method": "The volume that VASP's r²SCAN gave after the learned potential's quench.", "known_error": "Against 31 measured amorphous metals it was 3% high on average, and its root-mean-square error in a change was 9%.", "g_per_cm3": 12.5}, "resistivity": {"method": "Calculated by the Kubo–Greenwood formula, in r²SCAN without spin, by our plane-wave PAW DFT code, at 500 eV on a shifted 3×3×3 mesh. The formula's delta function is broadened to a half-width of 0.1 eV at 1/e of its height. The conductivity is averaged over the axes. The structure is VASP's relaxed one, with no thermal motion, so the temperature enters only by the Fermi function. Spin–orbit coupling, localisation beyond the cell, and a real sample's impurities, voids and surfaces are left out.", "known_error": "It narrowly missed our bar on 93 measured amorphous metals with under 40% of Mn, Fe and Co. It was about 10% low on average, and the root-mean-square error of the logarithm was 26% (32% among films), against 53% for one constant. By a split made afterwards, the 71 that are based on transition metals give 21% against 28%, with 83% of clearly different pairs in the right order, where our bar is 85%. All ten that measure over 300 µΩ cm came out at 0.4 to 0.7 of that. Only one of the 93 held nitrogen, and none was a boride or phosphide of an early transition metal.", "at_300_k_microohm_cm": 120.0, "at_other_broadenings_microohm_cm": {"0.05 eV": 113.0, "0.2 eV": 117.0, "0.4 eV": 114.0}, "notes_on_the_results": {"cautions": ["Among the checked alloys that were calculated at 100 to 200 µΩ cm, one constant did as well as this method (22%), so a small difference from another such alloy may not be real."]}}, "density_of_states": {"method": "Our sums over the same levels, in r²SCAN without spin, by our plane-wave PAW DFT code, each broadened by exp(−x²/s²) with s = 0.15 eV, and counting both spins.", "known_error": "It wasn't checked against measurements. A measured Sommerfeld coefficient is larger than the bare one, by the electrons' coupling to vibrations and spins.", "at_the_fermi_level_per_ev_and_atom": 0.84}, "run_times": ["r²SCAN ground state and Kubo–Greenwood sums in our DFT code (100 atoms): 310 s on 16 vCPUs (AMD EPYC)."]}